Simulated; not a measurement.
{"material": "Fm-3m Co₂MnSi(110) on P6₃/m Nb₃Se₄(10-10)", "family": "joints between two conductors", "design": {"substrate": "Nb3Se4", "film": "Co2MnSi", "fit": 1}, "method": "One abrupt interface between two stoichiometric slabs in vacuum, at 0 K, with the film strained to the substrate. Indices are on the axes of each space group's standard setting. Each crystal was relaxed beforehand in r²SCAN+rVV10 in VASP. The learned potential PET-MAD ranked its faces and endings, and with D3 chose the arrangement, and but for magnetic metals and some other magnets set the film's thinning and inner displacements and each slab's far face, which DFT holds as they are. r²SCAN+rVV10 in our DFT code (PAW, 480 eV, dipole correction) relaxed up to 6 Å on each side of the interface, and the same atoms of each slab alone, for up to three pairs of endings. The values are those of the pair with the highest work of separation less the cost of its two cuts, which is the potential's less what the bare slabs gain in DFT.", "check_against_measurements": {"summary": "The works were compared with published values for 30 pairs. The 6 pairs of solid elements, whose values rest on estimated surface energies, were 0.27 J/m² off (root mean square), but the 24 of a metal on a carbide, nitride or boride, mostly measured as liquid drops and then raised by 28% (the median by which the solid metals' calculated surface energies exceed their liquids' measured surface tensions), were 1.3 J/m² too high on average, and their differences hardly beat predicting none (1.15 against 1.26 J/m²). The work functions of 41 faces, nearly all of elements, were 0.31 eV off, and 0.11 eV too low on average. Works between other compounds, and the distance, are unchecked. About a fifth of the library was added after this comparison: most of its magnets, ordered alloys and semimetals, every crystal of over 24 atoms, and those with Pr, Nd or a noble gas.", "properties": {"work of separation": {"bar": "missed, with an error in a change of 1.18 J/m², against a bar of 0.45 and 1.44 for predicting no change", "least_change_taken_as_resolved": "1.45 J/m²"}, "contact potential": {"bar": "missed, with an error in a change of 0.41 eV, against a bar of 0.30 and 0.82 for predicting no change", "least_change_taken_as_resolved": "0.45 eV"}}}, "warnings": ["Nothing tests whether the two crystals would react, or whether this interface could be grown. Other faces, endings or oxygen contents can give very different values."], "substrate": {"formula": "Nb3Se4", "space_group": "P6_3/m", "lattice_lengths_A": [10.063, 10.063, 3.47], "face": "(10-10)", "cells_in_the_ending": 1, "outer_planes_before_relaxing": "Nb, Se at 0.4 Å, Se at 1.5 Å, Nb at 1.9 Å", "bare_work_function_eV": 3.62}, "film": {"formula": "Co2MnSi", "space_group": "Fm-3m", "lattice_lengths_A": [5.573, 5.573, 5.573], "face": "(110)", "cells_in_the_ending": 1, "outer_planes_before_relaxing": "Co₂MnSi, Co₂MnSi at 2.0 Å", "note": "The lattice lengths are the unstrained crystal's, and the bare levels the strained film's.", "bare_work_function_eV": 4.73}, "fit": "3 cells of Co₂MnSi(110) on 2 of Nb₃Se₄(10-10), with [1-1-2] along [0001], in 69.8 Å² and 128 atoms; the film is strained by +4.2% and +1.7% in the plane and −3.2% along its normal", "values": {"work_of_separation_J_per_m2": 1.71, "shortest_distance_across_A": 2.34, "contact_potential_eV": 1.11}, "standard_errors": {}, "definitions": {"work_of_separation_J_per_m2": "The energy to part the interface into two relaxed slabs, with the film still strained.", "shortest_distance_across_A": "The shortest distance between an atom of the substrate and one of the film.", "contact_potential_eV": "The film's work function less the substrate's, on the bare faces that join."}, "search": ["the learned potential PET-MAD, with D3's dispersion, relaxed 32 placings of 2 pairs of endings, and has a work of separation of 1.92 J/m² for this one", "Nb₃Se₄ ends, before relaxing and in one cell of its face, in Nb, Se at 0.4 Å, Se at 1.5 Å, Nb at 1.9 Å", "Co₂MnSi ends, before relaxing and in one cell of its face, in Co₂MnSi, Co₂MnSi at 2.0 Å", "the potential has no spin, and was given Ni in place of Co", "in the search, ferromagnetic Co₂MnSi kept its bulk's structure throughout"], "other_endings": ["in the same DFT with Nb₃Se₄ ending in Se, Se₂ at 0.5 Å, Nb at 0.9 Å, Nb₂ at 1.9 Å, which ranks 0.23 J/m² behind: contact potential −0.24 eV and work of separation 1.45 J/m² (its joined cell's furthest atom, of Mn, moved 0.27 Å)"], "bonding": "shortest distance across 2.34 Å (Co–Nb, the film's atom first); contacts within 1.17 times their covalent radii and 0.7 Å of both atoms' shortest: Co–Nb 4.3 per nm² at 2.34–3.06 Å, Mn–Se 1.4 per nm² at 2.52 Å, Mn–Nb 1.4 per nm² at 2.54 Å, Co–Se 1.4 per nm² at 2.56 Å, Si–Nb 2.9 per nm² at 2.87–2.88 Å", "structure": {"cell_A": [[6.939, 0.0, 0.0], [0.0, 10.063, 0.0], [0.0, 0.0, 40.96]], "symbols": "Se Se Se Nb Nb Nb Nb Se Se Se Nb Se Se Nb Se Se Se Nb Nb Nb Nb Se Se Se Nb Se Se Nb Se Se Se Nb Nb Nb Nb Se Se Se Nb Se Se Nb Se Se Se Nb Nb Nb Nb Se Se Se Nb Se Se Nb Co Co Mn Si Co Co Mn Si Co Co Mn Si Co Co Mn Si Co Co Mn Si Co Co Mn Si Co Co Mn Si Co Co Mn Si Co Co Mn Si Co Co Mn Si Co Co Mn Si Co Co Mn Si Co Co Mn Si Co Co Mn Si Co Co Mn Si Co Co Mn Si Co Co Mn Si Co Co Mn Si", "substrate_atoms": 56, "positions_from_the_learned_potential_A": [[0.87, 1.86, 6.71], [2.6, 4.97, 7.03], [2.6, 8.7, 7.23], [0.87, 6.86, 7.79], [2.6, 1.25, 8.5], [0.87, 3.58, 8.64], [2.6, 7.92, 9.76], [0.87, 6.02, 10.17], [0.87, 9.98, 10.08], [2.6, 2.94, 10.46], [2.6, 0.67, 12.06], [2.6, 8.15, 12.46], [0.87, 1.92, 13.51], [0.87, 9.4, 13.91], [0.87, 7.04, 15.42], [2.6, 0.0, 15.89], [2.6, 3.93, 15.95], [0.87, 2.05, 16.3], [2.6, 6.41, 17.23], [0.87, 8.67, 17.45], [2.62, 2.96, 18.37], [0.87, 1.09, 18.73], [0.88, 5.0, 18.74], [2.58, 8.04, 19.27], [2.51, 5.7, 20.72], [2.61, 3.04, 21.14], [0.81, 6.94, 22.31], [0.93, 4.35, 22.53], [4.34, 1.86, 6.71], [6.07, 4.97, 7.03], [6.07, 8.7, 7.23], [4.34, 6.86, 7.79], [6.07, 1.25, 8.5], [4.34, 3.58, 8.64], [6.07, 7.92, 9.76], [4.34, 6.02, 10.17], [4.34, 9.98, 10.08], [6.07, 2.94, 10.46], [6.07, 0.67, 12.06], [6.07, 8.15, 12.46], [4.34, 1.92, 13.51], [4.34, 9.4, 13.91], [4.34, 7.04, 15.42], [6.07, 0.0, 15.89], [6.07, 3.93, 15.95], [4.34, 2.05, 16.3], [6.07, 6.41, 17.23], [4.33, 8.66, 17.46], [6.06, 2.97, 18.38], [4.34, 1.08, 18.72], [4.33, 5.03, 18.81], [6.09, 8.04, 19.26], [6.16, 5.7, 20.69], [6.06, 3.13, 21.16], [4.38, 6.83, 22.16], [4.27, 4.31, 22.67], [3.71, 4.45, 34.25], [1.4, 6.13, 34.25], [3.71, 6.97, 34.25], [1.4, 8.64, 34.25], [2.56, 7.8, 32.34], [4.87, 6.13, 32.34], [0.24, 6.97, 32.34], [2.56, 5.29, 32.34], [3.71, 4.45, 30.44], [1.4, 6.13, 30.44], [3.71, 6.97, 30.44], [1.4, 8.64, 30.44], [2.56, 7.8, 28.53], [4.87, 6.13, 28.53], [0.24, 6.97, 28.53], [2.56, 5.29, 28.53], [3.71, 4.45, 26.62], [1.4, 6.13, 26.62], [3.71, 6.97, 26.62], [1.4, 8.64, 26.62], [2.56, 7.8, 24.72], [4.87, 6.13, 24.72], [0.24, 6.97, 24.72], [2.56, 5.29, 24.72], [6.02, 7.8, 34.25], [3.71, 9.48, 34.25], [6.02, 0.26, 34.25], [3.71, 1.93, 34.25], [4.87, 1.1, 32.34], [0.24, 9.48, 32.34], [2.56, 0.26, 32.34], [4.87, 8.64, 32.34], [6.02, 7.8, 30.44], [3.71, 9.48, 30.44], [6.02, 0.26, 30.44], [3.71, 1.93, 30.44], [4.87, 1.1, 28.53], [0.24, 9.48, 28.53], [2.56, 0.26, 28.53], [4.87, 8.64, 28.53], [6.02, 7.8, 26.62], [3.71, 9.48, 26.62], [6.02, 0.26, 26.62], [3.71, 1.93, 26.62], [4.87, 1.1, 24.72], [0.24, 9.48, 24.72], [2.56, 0.26, 24.72], [4.87, 8.64, 24.72], [1.4, 1.1, 34.25], [6.02, 2.77, 34.25], [1.4, 3.61, 34.25], [6.02, 5.29, 34.25], [0.24, 4.45, 32.34], [2.56, 2.77, 32.34], [4.87, 3.61, 32.34], [0.24, 1.93, 32.34], [1.4, 1.1, 30.44], [6.02, 2.77, 30.44], [1.4, 3.61, 30.44], [6.02, 5.29, 30.44], [0.24, 4.45, 28.53], [2.56, 2.77, 28.53], [4.87, 3.61, 28.53], [0.24, 1.93, 28.53], [1.4, 1.1, 26.62], [6.02, 2.77, 26.62], [1.4, 3.61, 26.62], [6.02, 5.29, 26.62], [0.24, 4.45, 24.72], [2.56, 2.77, 24.72], [4.87, 3.61, 24.72], [0.24, 1.93, 24.72]], "relaxed_positions_A": [[0.87, 1.86, 6.71], [2.6, 4.97, 7.03], [2.6, 8.7, 7.23], [0.87, 6.86, 7.79], [2.6, 1.25, 8.5], [0.87, 3.58, 8.64], [2.6, 7.92, 9.76], [0.87, 6.02, 10.17], [0.87, 9.98, 10.08], [2.6, 2.94, 10.46], [2.6, 0.67, 12.06], [2.6, 8.15, 12.46], [0.87, 1.92, 13.51], [0.87, 9.4, 13.91], [0.87, 7.04, 15.42], [2.6, 0.0, 15.89], [2.6, 3.93, 15.95], [0.87, 2.05, 16.3], [2.6, 6.41, 17.23], [0.87, 8.69, 17.45], [2.59, 2.99, 18.38], [0.85, 1.1, 18.74], [0.86, 5.04, 18.79], [2.61, 8.05, 19.26], [2.61, 5.7, 20.72], [2.49, 3.06, 21.18], [0.88, 7.03, 22.17], [0.87, 4.45, 22.62], [4.34, 1.86, 6.71], [6.07, 4.97, 7.03], [6.07, 8.7, 7.23], [4.34, 6.86, 7.79], [6.07, 1.25, 8.5], [4.34, 3.58, 8.64], [6.07, 7.92, 9.76], [4.34, 6.02, 10.17], [4.34, 9.98, 10.08], [6.07, 2.94, 10.46], [6.07, 0.67, 12.06], [6.07, 8.15, 12.46], [4.34, 1.92, 13.51], [4.34, 9.4, 13.91], [4.34, 7.04, 15.42], [6.07, 0.0, 15.89], [6.07, 3.93, 15.95], [4.34, 2.05, 16.3], [6.07, 6.41, 17.23], [4.34, 8.69, 17.44], [6.06, 2.99, 18.38], [4.33, 1.11, 18.74], [4.33, 5.03, 18.78], [6.07, 8.06, 19.25], [6.06, 5.75, 20.71], [6.01, 3.17, 21.24], [4.36, 6.94, 22.24], [4.15, 4.38, 22.58], [3.69, 4.4, 34.37], [1.37, 6.08, 34.37], [3.69, 6.92, 34.37], [1.37, 8.59, 34.37], [2.53, 7.76, 32.47], [4.84, 6.08, 32.47], [0.22, 6.92, 32.47], [2.53, 5.24, 32.47], [3.69, 4.4, 30.56], [1.37, 6.08, 30.56], [3.69, 6.92, 30.56], [1.37, 8.59, 30.56], [2.52, 7.78, 28.61], [4.85, 6.08, 28.61], [0.22, 6.92, 28.62], [2.52, 5.26, 28.62], [3.69, 4.42, 26.71], [1.36, 6.07, 26.66], [3.68, 6.93, 26.65], [1.37, 8.6, 26.62], [2.58, 7.81, 24.72], [4.75, 6.09, 24.62], [0.23, 6.9, 24.61], [2.54, 5.21, 24.82], [6.0, 7.76, 34.37], [3.69, 9.43, 34.37], [6.0, 0.21, 34.37], [3.69, 1.89, 34.37], [4.84, 1.05, 32.47], [0.22, 9.43, 32.47], [2.53, 0.21, 32.47], [4.84, 8.59, 32.47], [6.0, 7.76, 30.56], [3.69, 9.43, 30.56], [6.0, 0.21, 30.56], [3.69, 1.89, 30.56], [4.83, 1.06, 28.63], [0.23, 9.41, 28.62], [2.53, 0.21, 28.63], [4.85, 8.6, 28.62], [6.02, 7.75, 26.65], [3.67, 9.45, 26.7], [6.01, 0.21, 26.71], [3.69, 1.89, 26.65], [4.91, 1.02, 24.73], [0.18, 9.52, 24.75], [2.53, 0.26, 24.67], [4.85, 8.66, 24.87], [1.37, 1.05, 34.37], [6.0, 2.72, 34.37], [1.37, 3.56, 34.37], [6.0, 5.24, 34.37], [0.22, 4.4, 32.47], [2.53, 2.72, 32.47], [4.84, 3.56, 32.47], [0.22, 1.89, 32.47], [1.37, 1.05, 30.56], [6.0, 2.72, 30.56], [1.37, 3.56, 30.56], [6.0, 5.24, 30.56], [0.21, 4.42, 28.63], [2.56, 2.71, 28.63], [4.85, 3.57, 28.64], [0.23, 1.87, 28.65], [1.39, 1.05, 26.7], [6.02, 2.69, 26.76], [1.41, 3.54, 26.73], [5.98, 5.28, 26.67], [0.22, 4.32, 24.87], [2.49, 2.83, 24.63], [4.89, 3.53, 24.86], [0.23, 1.91, 24.83]], "largest_force_eV_per_A": 0.078}, "run_times": ["structure search with the learned potential PET-MAD and D3 (128 atoms): 157 s on 16 vCPUs (AMD EPYC).", "r²SCAN+rVV10 relaxation of a slab in our DFT code, 5 runs (56 to 128 atoms): 39 to 2,636 s each on 16 vCPUs (AMD EPYC, Intel Xeon).", "r²SCAN+rVV10 single point of a slab in our DFT code, 2 runs (128 atoms): 542 to 734 s each on 60 vCPUs (AMD EPYC).", "r²SCAN+rVV10 single point of a slab in our DFT code, 3 runs (56 to 72 atoms): 52 to 415 s each on 16 vCPUs (AMD EPYC, Intel Xeon)."]}